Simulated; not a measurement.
{"formula": "ScHf3Fe4", "space_group": "R-3m", "property": "Mössbauer parameters", "of": {"nucleus": "57Fe"}, "method": {"name": "r²SCAN", "program": "dft", "known_error": "In our tests its isomer shifts missed 37 measured ones by 0.07 mm/s on average, and its splittings were typically a quarter off, but far more in FeSi, FeP and FeSe and where d orbitals are nearly degenerate."}, "notes": ["The parameters are for atoms at rest. Velocities are for the γ ray of 14.41 keV. The splitting has the sign of eQVzz, for the excited level's tabulated quadrupole moment Q of +160 mb (Stone, IAEA, INDC(NDS)-0833, 2021). A site's number counts its element's sites in the structure's order.", "The isomer shift is against α-iron, at room temperature, from the density at the nucleus by a straight line that is fitted to the measured shifts of 37 sites.", "Spin–orbit coupling is left out, which can move the gradients at and beside Hf. In our tests it moved some heavy elements' by next to nothing, and Bi's in Bi₂Se₃ by over half.", "The remaining notes are on the crystal's structure and ground state.", "r²SCAN puts the magnetic metals Cr, Fe and Co too low in energy beside many of their compounds, so one that has been made can seem unstable, most of all where that element is among its competing phases."], "values": {"sites": {"Fe1": {"isomer_shift_mm_per_s": -0.15, "quadrupole_splitting_mm_per_s": -0.04, "Vzz_1e21_V_per_m2": -0.26, "asymmetry": 0, "Vzz_axis": "along c (along its bonds to Hf and Sc)"}, "Fe2": {"isomer_shift_mm_per_s": -0.16, "quadrupole_splitting_mm_per_s": 0.06, "Vzz_1e21_V_per_m2": 0.33, "asymmetry": 0, "Vzz_axis": "along c (towards a neighbouring Hf)"}}, "mean_isomer_shift_mm_per_s": -0.15}, "structure": {"cell": {"a": 4.402, "c": 21.557}, "sites": [["Sc", "3a", 0, 0, 0], ["Hf", "3b", 0, 0, 0.5], ["Hf", "6c", 0, 0, 0.2513], ["Fe", "6c", 0, 0, 0.1263], ["Fe", "6c", 0, 0, 0.3763]], "relaxed_in": "r²SCAN", "starting_structure": "a calculated one from the Alexandria database"}, "ground_state": {"method": "r²SCAN", "program": "dft", "energy_above_hull_meV_per_atom": 120, "magnetic_order": "none"}, "notes_on_the_results": {"notes": ["By Löwdin's projections, Fe1's d orbitals hold 6.99 electrons, and dxy + dx²−y² − (dxz + dyz)/2 − dz² is −0.03, with z along the axis of Vzz; Fe2's d orbitals hold 7.01 electrons, and dxy + dx²−y² − (dxz + dyz)/2 − dz² is +0.03, with z along the axis of Vzz. These counts move charge from anions to cations, so they compare only between sites with like neighbours, and to about 0.03 electron. A positive imbalance makes Vzz more positive, but uneven p orbitals, which aren't counted, often outweigh it."]}, "run_times": {"this_property": ["r²SCAN single point with electric field gradients, 2 runs (8 atoms): 14 s (1,728 k-points) and 26 s (4,000 k-points) on 16 vCPUs (AMD EPYC).", "r²SCAN single point (8 atoms, 864 k-points): 39 s on 4 vCPUs (AMD EPYC).", "Together these used 13 vCPU-minutes."]}}